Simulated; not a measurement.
{"formula": "YAu3Si2", "space_group": "C2/m", "property": "optical response and colour of a metal", "method": {"name": "r²SCAN", "program": "dft", "known_error": "In our tests on 21 metals, its reflectance near 633 nm missed the measured one by 4 percentage points in the median, but by 19 to 28 in copper, TiN and AuAl₂, and in an earlier test by 38 in VN."}, "notes": ["The spectrum is that of independent particles, without local fields or spin–orbit coupling. The free electrons' damping isn't calculated, but taken as 0.1 eV. The transitions between bands are smeared by 0.1 eV, and their lifetimes, which would smooth peaks and dips, are left out.", "A reflectance is a flat surface's at normal incidence, and the colour is that of its mirror reflection in daylight. They and ε are means over polarisations. The film is free-standing and has that mean ε, and the sunlight is AM1.5G. The sphere is far smaller than the wavelength, and a value for a range is a mean over photon energy.", "r²SCAN puts the filled d bands of Au too high, so any transitions from them begin too low, in a true metal by some tenths of an eV.", "The lowest plasmon is taken as the first energy at which ε₁ rises through zero with an ε₂ under 2, or under 5 if that zero is sharp. The strongest peak of energy loss can lie far higher. Over 8 eV ε₁ often grazes zero, so the plasmon can be many eV wide, and another zero could have counted. Its energy hasn't been tested against measurement."], "structure": {"cell": {"a": 15.784, "b": 4.306, "c": 7.372, "beta": 115.23}, "sites": [["Y", "4i", 0.1479, 0, 0.0725], ["Au", "4i", 0.0453, 0, 0.3577], ["Au", "4i", 0.3185, 0, 0.6018], ["Au", "4i", 0.3681, 0, 0.2412], ["Si", "4i", 0.1891, 0, 0.6927], ["Si", "4i", 0.4914, 0, 0.8355]], "relaxed_in": "r²SCAN", "starting_structure": "a calculated one from the Alexandria database"}, "values": {"unscreened_plasma_energy_of_free_electrons_eV": 3.8, "least_unscreened_plasma_energy_over_polarisations_eV": 3.0, "polarisation_of_plasmon_and_onset": "in the direction in which the crystal conducts best", "lowest_plasmon_eV": 14.13, "interband_onset_eV": null, "reflectance_percent": {"450 nm": 48, "550 nm": 52, "633 nm": 55, "650 nm": 55}, "permittivity_at_633_nm": {"ε1": -1.6, "ε2": 19}, "interband_ε2": {"0.5 eV": 66, "0.75 eV": 41, "1 eV": 31, "1.25 eV": 30, "1.5 eV": 25, "2 eV": 18, "3 eV": 13, "5 eV": 8.3}, "plasmonic_quality_−ε1/ε2_at_633_nm": 0.09, "colour_CIELAB": {"L*": 77, "a*": 1, "b*": 4, "C*": 4}, "sunlight_absorbed_by_an_opaque_piece_percent": 42, "daylight_through_a_10_nm_film_percent": 26, "width_of_hyperbolic_range_eV": 0.0, "absorption_of_a_small_sphere_in_water_um2_per_um3": {"400 to 700 nm": 17, "700 to 1350 nm": 5.3}, "mean_interband_ε2_from_800_to_2500_nm": 36}, "ground_state": {"method": "r²SCAN", "program": "dft", "energy_above_hull_meV_per_atom": 27, "magnetic_order": "none"}, "notes_on_the_results": {"notes": ["The free electrons' plasma energy is 3.80 eV (4.8 along b, 3.3 at 30° from c and 3.0 at 55° from a). The plasmon is given for light polarised in the direction in which the crystal conducts best. With the transitions between bands, the lowest plasmon lies at 14.13 eV, where that polarisation's ε₁ rises through zero and ε₂, with the free electrons' part, is 1.2.", "For light polarised in the direction in which the crystal conducts best, the ε₂ of the transitions between bands is already over 1 at 0.3 eV, the lowest energy that is looked at, so no onset is given. A clear window, in which it stays under 1 just above the plasmon, is looked for only where the plasmon lies under 5 eV.", "At 633 nm, by axis, ε is −5.2 + 18i along b, −1.6 + 15i at 13° from c and 2.1 + 23i at 39° from a. Depending on the polarisation, the reflectance runs from 51 to 58%, a contrast of 7 points.", "The absorption of a small sphere of it in water has no strong, clear peak between 0.5 and 5 eV, but rises to 62 μm² per μm³ by 5 eV. The sphere's plasmon needs ε₁ near −3.5 and a small ε₂.", "From 0.84 eV to 4.55 eV, ε₁ is negative for one polarisation and positive for another. But to count as hyperbolic it has to be larger in size than ε₂ in both, and no such range is 0.05 eV wide. Within that stretch it comes nearest at 1.04 eV, where ε is −14 + 33i along b and 10 + 34i at 15° from a."]}, "run_times": {"this_property": ["r²SCAN single point with independent-particle optics (12 atoms, 288 k-points, 144-point k-mesh for the optics, 153 bands, k·p interpolation between the k-points): 50 s on 16 vCPUs (Intel Xeon)."]}}